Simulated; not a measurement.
{"formula": "Eu3GaO6", "space_group": "Cmc2_1", "property": "Mössbauer parameters", "of": {"nucleus": "151Eu"}, "method": {"name": "r²SCAN", "program": "dft", "known_error": "In our tests its isomer shifts missed 26 measured ones by 1.3 mm/s on average, of a range of 14."}, "notes": ["The parameters are for atoms at rest. Velocities are for the γ ray of 21.54 keV. The coupling is eQVzz, for the ground level's tabulated quadrupole moment Q of +903 mb (Stone, IAEA, INDC(NDS)-0833, 2021). A site's number counts its element's sites in the structure's order.", "The isomer shift is against EuF₃, from the density at the nucleus by a straight line that is fitted to the measured shifts of 26 sites. It spreads the shifts of Eu(II) about half as widely again as they are measured. For Eu(III) it has held only in oxides and a fluoride. Beside Cl and Br, r²SCAN left that ion partly divalent, and its shift 4 mm/s too low. We haven't compared this nucleus's calculated couplings with measured ones.", "Spin–orbit coupling is left out, which can move the gradients at and beside Eu. In our tests it moved some heavy elements' by next to nothing, and Bi's in Bi₂Se₃ by over half.", "The gradients are those of the magnetic state, whose order, uneven filling of the orbitals or slight distortion can give a site a gradient or an asymmetry that the structure's symmetry forbids.", "The line was fitted to shifts from −13.6 to +0.8 mm/s, so one outside that range may be further off.", "The remaining notes are on the crystal's structure and ground state.", "r²SCAN puts Eu's filled 4f levels too high, which narrows the gap of a compound of divalent Eu or closes it, and its volume can be 5% too small. It also binds trivalent Eu too weakly, by about 0.6 eV for each Eu atom beyond its usual error, in our test against measurement.", "Beside the open 4f shell of trivalent Ce, Eu or Yb, the gap in r²SCAN usually opens at the 4f levels, and was 4 to 8 times too narrow in our tests on five oxides.", "r²SCAN can choose the wrong magnetic order, or give one to a crystal that really has none."], "caution": "The crystal's structure or ground state is in some doubt; see the notes after the results.", "values": {"sites": {"Eu1": {"isomer_shift_mm_per_s": 1.6, "quadrupole_coupling_mm_per_s": null}, "Eu2": {"isomer_shift_mm_per_s": 1.5, "quadrupole_coupling_mm_per_s": null}}, "mean_isomer_shift_mm_per_s": 1.5}, "structure": {"cell": {"a": 9.028, "b": 11.371, "c": 5.489}, "sites": [["Eu", "4a", 0, 0.1053, 0], ["Eu", "8b", 0.1928, 0.3939, 0.0399], ["Ga", "4a", 0, 0.308, 0.5778], ["O", "4a", 0, 0.2859, 0.247], ["O", "4a", 0, 0.4581, 0.7134], ["O", "8b", 0.1542, 0.237, 0.7517], ["O", "8b", 0.1597, 0.0156, 0.2725]], "relaxed_in": "r²SCAN", "starting_structure": "a measured one from the Crystallography Open Database"}, "ground_state": {"method": "r²SCAN", "program": "dft", "energy_above_hull_meV_per_atom": 0, "magnetic_order": "ferromagnetic"}, "notes_on_the_results": {"notes": ["At Eu1 the calculation gives a quadrupole coupling eQVzz of +4.11 mm/s, from Vzz = +3.27 along a and η = 0.67, with Vzz in 10²¹ V/m².", "At Eu2 the calculation gives a quadrupole coupling eQVzz of −11.40 mm/s, from Vzz = −9.07 at 40° to its shortest bond (to O) and η = 0.84, with Vzz in 10²¹ V/m².", "No quadrupole coupling is given as a value, since the f shell isn't half full, and this calculation can't be relied on for which of its orbitals are filled.", "No hyperfine field is given, since in our tests at Eu and Gd its contact part was 3 to 8 times the whole measured field.", "The remaining notes are on the crystal's structure and ground state.", "Its Eu has a moment of about 6 μB, which marks it as trivalent, or nearly so. The real trivalent ion has no moment in its ground state, since its orbital moment, which is left out here, cancels its spin. r²SCAN also puts its one empty majority-spin 4f level at or just above the Fermi level, which closes any real gap or makes it far too narrow."]}, "run_times": {"this_property": ["r²SCAN single point with electric field gradients (20 atoms, 128 k-points, spin-polarised): 2.6 min on 16 vCPUs (AMD EPYC)."]}}